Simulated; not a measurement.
{"material": "amorphous Si₈₀La₂₀ oxynitride with 62% N", "family": "silicate glasses and oxynitrides", "design": {"base": "Si", "second": "La", "second_percent": 20, "third": null, "third_percent": 0, "fourth": null, "fourth_percent": 0, "nitrogen": 62}, "nominal_atomic_percent": {"La": 8.16, "N": 36.7, "O": 22.49, "Si": 32.65}, "method": "One cell of this glass, which learned potentials quenched from the melt and DFT then relaxed. One cell's values scatter about the glass's. Springs kept the hot anions from pairing. So fast a quench leaves more disorder than a real glass has, and the composition may really crystallise or unmix. VASP then calculated the cells in r²SCAN+rVV10 at one k-point, without spin. A cell counts as relaxed if no force is over 0.15 eV/Å. A learned potential proposes how the ions follow a strain or a field, and directions in which it slides are pinned. That can leave one cell's modulus a fifth too high. The moduli are Voigt's averages, an upper bound. Neighbours are counted within 1.32 times the cation's usual distance to its three nearest anions, and their means are over the cations. The mean bond length averages each kind of bond's median. The formation energy is from the elements' crystals and molecules, whose runs had their own cutoff and k-meshes, with no correction. The electrons' responses are plain r²SCAN's. The spectrum is of independent electrons on a finer mesh, with the empty bands raised by HSE06's shift. Tauc's line is fitted where α is 30,000 to 200,000 per cm, and no gap is given where it ends well below the cells' lowest transitions. The index is at 633 nm, from ε∞ in a finite field, with that spectrum's dispersion.", "check_against_measurements": {"summary": "Against measurements on dense films and bulk glasses of oxides and oxynitrides, this method's mean error, and its root-mean-square error in a change, were: density 1% low and 5% (45 cases); Young's modulus 18% low and 21% (29 cases); index 1% high and 3% (34 cases); dielectric constant κ 3% low and 37% (76 cases); Tauc gap 13% low and 23% (31 cases, and 1 with no value). Over amorphous materials of all sorts, they were 1% high and 2% for 50 bond lengths, and 1% high and 13% for 53 coordination numbers. No formation energy or thermal conductivity was compared.", "properties": {"density": {"bar": "met", "least_change_taken_as_resolved": "12%"}, "Young's modulus": {"bar": "missed, with an error in a change of 21% (23% among films), against a bar of 11% and 64% for predicting no change", "least_change_taken_as_resolved": "26%"}, "refractive index": {"bar": "missed, with an error in a change of 4.1% among films, against a bar of 3.5% and 19% for predicting no change", "least_change_taken_as_resolved": "7%"}, "dielectric constant κ": {"bar": "missed, with an error in a change of 37% (45% among films), against a bar of 15% and 90% for predicting no change", "least_change_taken_as_resolved": "45%"}, "Tauc gap": {"bar": "missed, with an error in a change of 23%, against a bar of 9% and 39% for predicting no change", "least_change_taken_as_resolved": "26%"}, "mean bond length": {"bar": "missed, with an error in a change of 2.7% among films, against a bar of 2% and 22% for predicting no change", "least_change_taken_as_resolved": "4%"}, "mean coordination number": {"bar": "missed, with an error in a change of 13% (15% among films), against a bar of 10% and 69% for predicting no change", "least_change_taken_as_resolved": "17%"}}}, "atoms_in_the_cell": {"La": 8, "N": 36, "O": 22, "Si": 32}, "density_g_per_cm3": 3.828, "youngs_modulus_gpa": 161.45, "mean_coordination": 4.725, "mean_bond_length_angstrom": 2.017, "formation_energy_ev_per_atom": -1.94, "static_dielectric_constant": 12.265, "refractive_index": 1.967, "tauc_gap_ev": 4.716, "bulk_modulus_gpa": 114.617, "shear_modulus_gpa": 63.803, "electronic_dielectric_constant": 3.767, "hse06_gap_between_levels_at_gamma_ev": 4.181, "failures": [], "structure_from_the_learned_potential": {"cubic_cell_side_angstrom": 10.777, "positions_angstrom": {"La": [[7.834, 7.432, 3.795], [10.209, 1.208, 2.734], [1.337, 3.18, 8.502], [9.049, 4.736, 1.396], [5.627, 4.051, 6.952], [3.332, 8.611, 9.909], [3.585, 1.736, 1.476], [9.684, 8.551, 7.983]], "N": [[5.795, 0.191, 8.82], [9.292, 2.698, 4.392], [5.805, 10.017, 6.036], [4.986, 1.809, 6.358], [0.681, 1.355, 4.786], [7.2, 3.018, 2.574], [5.762, 0.99, 3.662], [6.093, 8.935, 2.957], [0.562, 4.865, 10.657], [3.764, 8.139, 4.432], [1.53, 9.605, 5.883], [3.329, 0.656, 4.899], [5.841, 1.726, 0.551], [4.363, 3.547, 2.948], [4.741, 6.535, 2.438], [0.856, 9.961, 8.705], [7.78, 1.526, 9.313], [5.739, 6.453, 6.016], [1.279, 8.15, 1.521], [5.129, 3.066, 9.059], [3.686, 5.322, 8.628], [5.821, 8.37, 8.187], [3.508, 9.75, 7.985], [8.916, 2.38, 0.836], [2.975, 3.567, 0.035], [7.78, 9.339, 9.954], [2.968, 7.303, 6.617], [10.174, 9.965, 0.442], [7.76, 0.176, 1.777], [7.506, 6.616, 8.693], [2.002, 10.648, 0.377], [8.106, 10.091, 4.369], [7.964, 8.027, 6.22], [2.167, 5.413, 2.237], [3.41, 5.41, 4.752], [8.342, 10.356, 7.357]], "O": [[6.533, 3.511, 4.804], [2.799, 3.293, 6.294], [1.093, 2.885, 1.755], [10.618, 1.542, 9.733], [8.412, 5.169, 3.73], [10.069, 5.864, 8.401], [3.652, 9.186, 1.86], [7.296, 6.176, 1.361], [10.372, 6.668, 2.214], [1.543, 6.954, 8.951], [7.92, 4.553, 7.114], [10.633, 2.928, 6.928], [1.541, 10.31, 3.139], [8.799, 8.457, 1.65], [0.835, 4.068, 4.72], [1.527, 5.244, 6.929], [1.234, 7.344, 4.218], [5.652, 7.641, 10.775], [10.181, 7.362, 10.413], [8.886, 3.968, 9.543], [5.198, 5.085, 0.153], [2.237, 1.149, 7.348]], "Si": [[3.332, 1.759, 6.227], [5.767, 2.78, 3.493], [5.745, 6.294, 1.034], [3.734, 5.142, 3.045], [2.064, 9.632, 1.746], [1.187, 6.783, 2.654], [10.361, 8.162, 1.081], [7.505, 10.734, 8.746], [8.011, 3.642, 4.035], [10.688, 2.749, 5.324], [0.272, 6.159, 9.706], [7.583, 9.747, 5.937], [7.345, 1.845, 1.325], [2.114, 4.575, 5.521], [9.094, 2.33, 9.964], [5.982, 1.747, 9.635], [6.893, 10.418, 3.223], [4.589, 8.251, 2.937], [6.748, 7.956, 9.565], [2.249, 8.16, 5.275], [5.151, 9.896, 7.656], [1.733, 0.126, 4.701], [2.548, 6.189, 7.821], [1.691, 4.195, 0.985], [2.002, 10.272, 7.499], [5.076, 0.567, 5.196], [4.239, 4.26, 9.877], [0.539, 10.749, 10.183], [6.712, 7.284, 7.112], [8.465, 9.805, 0.717], [8.54, 5.173, 8.412], [4.211, 6.803, 5.499]]}}, "structure_relaxed_by_dft": {"cubic_cell_side_angstrom": 10.753, "positions_angstrom": {"La": [[7.817, 7.389, 3.775], [10.105, 1.135, 2.785], [1.346, 3.197, 8.501], [9.05, 4.699, 1.404], [5.623, 4.046, 6.939], [3.348, 8.588, 9.886], [3.557, 1.731, 1.494], [9.714, 8.524, 7.895]], "N": [[5.783, 0.186, 8.8], [9.269, 2.683, 4.402], [5.807, 10.015, 6.014], [4.963, 1.821, 6.33], [0.646, 1.335, 4.804], [7.203, 3.004, 2.577], [5.732, 0.991, 3.642], [6.086, 8.918, 2.944], [0.55, 4.856, 10.64], [3.756, 8.129, 4.426], [1.497, 9.572, 5.894], [3.303, 0.64, 4.901], [5.814, 1.739, 0.552], [4.357, 3.545, 2.937], [4.733, 6.528, 2.428], [0.854, 9.92, 8.708], [7.761, 1.527, 9.291], [5.746, 6.436, 5.978], [1.273, 8.13, 1.511], [5.106, 3.054, 9.026], [3.67, 5.302, 8.616], [5.834, 8.352, 8.147], [3.504, 9.719, 7.961], [8.9, 2.371, 0.825], [2.959, 3.546, 0.033], [7.775, 9.318, 9.918], [2.977, 7.294, 6.611], [10.153, 9.95, 0.463], [7.723, 0.181, 1.755], [7.497, 6.585, 8.642], [2.007, 10.636, 0.381], [8.104, 10.122, 4.344], [7.962, 8.026, 6.169], [2.159, 5.402, 2.232], [3.409, 5.391, 4.749], [8.338, 10.332, 7.34]], "O": [[6.511, 3.499, 4.799], [2.773, 3.283, 6.298], [1.08, 2.864, 1.763], [10.605, 1.532, 9.709], [8.401, 5.159, 3.746], [10.059, 5.856, 8.363], [3.645, 9.181, 1.865], [7.296, 6.144, 1.366], [10.331, 6.665, 2.229], [1.533, 6.948, 8.938], [7.927, 4.543, 7.051], [10.609, 2.943, 6.938], [1.518, 10.282, 3.14], [8.763, 8.446, 1.652], [0.834, 4.05, 4.707], [1.516, 5.253, 6.908], [1.222, 7.341, 4.215], [5.66, 7.615, 10.742], [10.136, 7.353, 10.383], [8.869, 3.958, 9.501], [5.194, 5.061, 0.155], [2.228, 1.148, 7.358]], "Si": [[3.31, 1.754, 6.225], [5.756, 2.775, 3.476], [5.741, 6.274, 1.036], [3.727, 5.131, 3.039], [2.053, 9.614, 1.742], [1.183, 6.768, 2.651], [10.326, 8.146, 1.088], [7.501, 10.704, 8.727], [7.995, 3.631, 4.047], [10.658, 2.746, 5.333], [0.263, 6.153, 9.689], [7.586, 9.746, 5.912], [7.325, 1.85, 1.31], [2.109, 4.569, 5.51], [9.084, 2.323, 9.932], [5.961, 1.739, 9.61], [6.872, 10.401, 3.203], [4.583, 8.239, 2.936], [6.757, 7.93, 9.522], [2.247, 8.148, 5.278], [5.148, 9.873, 7.629], [1.707, 0.118, 4.706], [2.547, 6.184, 7.806], [1.678, 4.176, 0.99], [1.99, 10.242, 7.5], [5.056, 0.571, 5.179], [4.227, 4.242, 9.861], [0.543, 10.73, 10.176], [6.721, 7.267, 7.067], [8.439, 9.789, 0.705], [8.537, 5.154, 8.363], [4.211, 6.787, 5.484]]}}, "run_times": ["melt and quench on the learned potential PET-MAD-S 1.6 (with VASP's single points, to correct its pressure), 6 runs (98 atoms): 4,483 to 6,243 s each on 4 vCPUs (AMD EPYC, Intel Xeon).", "r²SCAN+rVV10 relaxation in VASP, 6 runs (98 atoms): 211 to 3,612 s each on 16 vCPUs (AMD EPYC, Intel Xeon).", "r²SCAN response to a field in VASP, 4 runs (98 atoms): 1,057 to 2,332 s each on 16 vCPUs (AMD EPYC, Intel Xeon).", "r²SCAN+rVV10 force constants in VASP, 4 runs (98 atoms): 633 to 753 s each on 16 vCPUs (AMD EPYC).", "r²SCAN+rVV10 elastic constants in VASP, 6 runs (98 atoms): 583 to 2,440 s each on 16 vCPUs (AMD EPYC).", "HSE06 levels in VASP, 4 runs (98 atoms): 186 to 259 s each on 16 vCPUs (AMD EPYC).", "r²SCAN optical spectrum in VASP, 4 runs (98 atoms): 487 to 873 s each on 16 vCPUs (AMD EPYC, Intel Xeon)."]}